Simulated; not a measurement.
{"formula": "Hf3TiRh2", "space_group": "P4/mmm", "property": "orbital make-up of the electronic states", "method": {"name": "r²SCAN, with Löwdin's projections of the states", "program": "our DFT code", "known_error": "In our tests on 61 crystals, our DFT code and VASP agreed within 0.05 eV on a centre and 1 point on a share nine times in ten, but another choice of orbitals often changes a share by 10 to 60% of itself, and typically moves a centre by 0.1 eV, or by 0.3 for an early metal's d and 0.7 for a metal's p."}, "notes": ["Our DFT code projects the states on free atoms' orbitals, made orthogonal by Löwdin's method, and our own script averages over energy, so counts and shares are approximate.", "A shell's centre is the mean energy of the middle 80% of its filled states, over all its element's atoms, and its marks are the means around their 10% and 90% points. Its count includes its share of the bonds, so a formally empty shell has one too.", "Energies are from the Fermi level, and states are counted down to −12 eV, or −17 for Hf 5d and Ti 3d. A shell may have gaps between its marks, so its centre is a mean and needn't be a level. Weight in a distant band can pull a mark far out, and the centre too.", "Densities of states are of both spins, and are converged to about 5%, except beside narrow peaks and in dips. Those at the Fermi level are averaged over about 0.1 eV, so beside a steep edge they take in its tail.", "The rest of the states lies in shells that aren't named, such as most elements' outer s, or in no orbital, as between the atoms. Most metals' empty p shells aren't projected on, so their neighbours' counts and shares take in part of that weight.", "These states are calculated without spin–orbit coupling, which would split Hf 5d."], "caution": "The crystal's structure or ground state is in some doubt; see the notes after the results.", "structure": {"cell": {"a": 3.312, "c": 9.86}, "sites": [["Hf", "1a", 0, 0, 0], ["Hf", "2g", 0, 0, 0.3217], ["Ti", "1d", 0.5, 0.5, 0.5], ["Rh", "2h", 0.5, 0.5, 0.1563]], "relaxed_in": "r²SCAN", "starting_structure": "a calculated one from the Alexandria database"}, "values": {"filled_shells": {"Hf 5d": {"electrons_per_atom": 2.9, "centre_eV": -2.52, "lower_mark_eV": -4.7, "upper_mark_eV": -0.6}, "Ti 3d": {"electrons_per_atom": 2.9, "centre_eV": -1.2, "lower_mark_eV": -2.8, "upper_mark_eV": -0.5}, "Rh 4d": {"electrons_per_atom": 8.3, "centre_eV": -3.34, "lower_mark_eV": -4.7, "upper_mark_eV": -1.7}}, "states_at_the_fermi_level_per_eV_per_atom": 0.59, "mean_states_per_eV_per_atom_in_ranges_from_the_fermi_level": {"−1.5 to 0 eV": 0.82, "−0.3 to 0 eV": 0.49, "0 to 0.3 eV": 0.81, "0 to 1.5 eV": 1.04}, "shares_at_the_fermi_level_percent": {"Hf 5d": 49, "Rh 4d": 20, "Ti 3d": 15, "the rest": 16}, "states_at_the_fermi_level_per_eV_per_atom_of_its_element": {"Hf 5d": 0.58, "Ti 3d": 0.52, "Rh 4d": 0.36}}, "ground_state": {"method": "r²SCAN", "program": "our DFT code", "energy_above_hull_meV_per_atom": 25, "magnetic_order": "antiferromagnetic"}, "notes_on_the_results": {"notes": ["Within 1.5 eV of the Fermi level the density of states, per eV and atom and averaged over about 0.1 eV, is highest (1.41) at −0.95 eV. It stays above half of that from −1.33 to −0.43 eV. Within 1.5 eV of the Fermi level it is lowest (0.47) at −0.20 eV.", "The remaining notes are on the crystal's structure and ground state.", "Only some starts reach its moments, and DFT often gives such a metal moments that the real one lacks, so this one's may not be real."]}, "run_times": {"this_property": ["Our DFT code, r²SCAN single point with density of states (24 atoms, 8×8×8 k-mesh, 14×14×14 k-mesh for the density of states, spin-polarised): 7.7 min on 16 vCPUs (AMD EPYC)."]}}